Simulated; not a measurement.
{"formula": "MgPtO3", "space_group": "R3c", "property": "Raman spectrum", "method": {"name": "harmonic modes at Γ, from force constants, Born charges and Raman tensors by perturbation theory in r²SCAN, with Placzek's formula for a powder's areas at 532 nm and 300 K, off resonance", "program": "The DFT code, with our own scripts for the modes, their symmetries and their areas", "known_error": "In our tests on 40 insulators, half of 110 measured Raman lines were met within 1.4%, and nine in ten within 7%; the line of largest area was the one that is measured strongest in 8 of 10 crystals (whose spectra we took from memory), and no efficiency was set against a measured one."}, "notes": ["Strongest means of largest area. Widths aren't calculated, and a narrow line may stand taller.", "Only a few kinds of bond are examined in naming a mode's motion, so it may also stretch others.", "Stability away from Γ wasn't calculated.", "The values leave out spin–orbit coupling.", "The remaining notes are on the crystal's structure and ground state.", "In our tests on compounds of Rh, Ir, Pd, Pt or Au with oxygen or a halogen, the gap in r²SCAN was typically 30 to 50% narrower than HSE06's, which may itself be too wide."], "caution": "Some of these results are doubtful; see the notes after them.", "values": {"lines_allowed_by_symmetry": 13, "strongest_line_cm-1": 381, "strongest_line_percent_of_area": 19, "strongest_line_efficiency_1e-9_per_cm_per_sr": 640, "total_efficiency_1e-9_per_cm_per_sr": 3400, "lines": [{"frequency_cm-1": 213, "symmetry": "E", "area_percent_of_strongest": 9, "kinetic_energy_and_motion": "Pt 95%"}, {"frequency_cm-1": 274, "symmetry": "A1", "area_percent_of_strongest": 19, "kinetic_energy_and_motion": "Mg 67%, O 17%, Pt 16%"}, {"frequency_cm-1": 287, "symmetry": "E", "area_percent_of_strongest": 35, "kinetic_energy_and_motion": "Mg 54%, O 35%"}, {"frequency_cm-1": 334, "symmetry": "E", "area_percent_of_strongest": 8, "kinetic_energy_and_motion": "Mg 68%, O 31%; stretches Mg–O"}, {"frequency_cm-1": 370, "symmetry": "E", "area_percent_of_strongest": 83, "kinetic_energy_and_motion": "O 94%"}, {"frequency_cm-1": 381, "symmetry": "A1", "area_percent_of_strongest": 100, "kinetic_energy_and_motion": "O 87%"}, {"frequency_cm-1": 399, "symmetry": "E", "area_percent_of_strongest": 6, "kinetic_energy_and_motion": "O 58%, Mg 35%; stretches Mg–O"}, {"frequency_cm-1": 515, "symmetry": "A1", "area_percent_of_strongest": 8, "kinetic_energy_and_motion": "O 84%, Mg 16%; stretches Mg–O"}, {"frequency_cm-1": 524, "symmetry": "E", "area_percent_of_strongest": 76, "kinetic_energy_and_motion": "O 89%; stretches Mg–O and Pt–O"}, {"frequency_cm-1": 575, "symmetry": "E", "area_percent_of_strongest": 33, "kinetic_energy_and_motion": "O 87%; stretches Mg–O and Pt–O"}, {"frequency_cm-1": 585, "symmetry": "A1", "area_percent_of_strongest": 55, "kinetic_energy_and_motion": "O 93%; stretches Pt–O"}, {"frequency_cm-1": 614, "symmetry": "E", "area_percent_of_strongest": 81, "kinetic_energy_and_motion": "O 91%; stretches Pt–O"}, {"frequency_cm-1": 643, "symmetry": "E", "area_percent_of_strongest": 9, "kinetic_energy_and_motion": "O 96%; stretches Pt–O"}], "optical_modes_by_where_symmetry_allows_them": {"Raman and infrared": "4A1 + 9E", "neither Raman nor infrared": "5A2"}, "mean_electronic_permittivity": 8.14}, "structure": {"cell": {"a": 5.149, "c": 13.722}, "sites": [["Mg", "6a", 0, 0, 0], ["Pt", "6a", 0, 0, 0.2027], ["O", "18b", 0.0348, 0.3631, 0.273]], "relaxed_in": "r²SCAN", "starting_structure": "a calculated one from the Open Quantum Materials Database"}, "ground_state": {"method": "r²SCAN", "program": "dft", "energy_above_hull_meV_per_atom": 21, "magnetic_order": "none"}, "notes_on_the_results": {"notes": ["The line at 370 cm⁻¹ is 83% as strong as the strongest, so a small error could make them change places.", "In the vibration at 381 cm⁻¹, with the largest move of an atom taken as 0.1 Å, the first-order changes of length include −0.01 to +0.09 Å for Mg–O (2.00 to 2.13 Å long, and changing most at 2.13) and −0.03 to −0.02 Å for Pt–O (2.03 to 2.04 Å long).", "With a least direct gap of only 1.62 eV in r²SCAN, the Raman strengths are rough, and in our test a gap of 1.2 eV gave ZnO the wrong strongest line. They grow fast as a gap narrows, so any error in the gap shows in them, and a laser of 2.33 eV that is near the real gap, or above it, gives other strengths, by resonance.", "Polar modes are given at their transverse frequencies, with only the Raman area that is scattered within about 15 cm⁻¹ of those. Their longitudinal and oblique waves scatter at other frequencies, up to 679 cm⁻¹, and are left out of the lines, the total and the shares."]}, "run_times": {"this_property": ["r²SCAN DFPT Γ-point phonons, permittivity and Born charges with their ground state (10 atoms, 162 k-points, further k-points of its own for the field's response): 2.0 min on 4 vCPUs (Intel Xeon 6975P-C).", "r²SCAN DFPT Raman tensors and χ⁽²⁾ with their ground state (10 atoms, 5×5×5 k-mesh, further k-points of its own for the field's response): 1.7 min on 16 vCPUs (Intel Xeon).", "Together these used 35 vCPU-minutes."]}}